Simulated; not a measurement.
{"material": "amorphous Ge₅Se₅₈Te₃₇", "family": "infrared chalcogenide glasses", "design": {"base": "Se", "second": "Te", "second_percent": 37, "third": "Ge", "third_percent": 5, "fourth": null, "fourth_percent": 0}, "nominal_atomic_percent": {"Ge": 5.0, "Se": 58.0, "Te": 37.0}, "method": "One cell of this glass. A learned potential (a NEP) made a melt of about 100 atoms at 1400 K. The DFT code then cooled it on r²SCAN+rVV10's own forces, from 1200 to 300 K at 14 K/ps under 0.3 GPa, at Γ, with large-core PAW datasets, a cutoff of 300 eV, a smearing of 0.15 eV, steps of 10 fs and a loose convergence of the electrons. It then relaxed the atoms and the volume at 0 K, with its usual datasets. One cell's values scatter about the glass's. The load was chosen to bring six trial glasses near their measured densities when a learned potential cooled them. So fast a quench leaves more disorder than a real glass has, and the composition may really crystallise or unmix. The DFT code calculated the cells in r²SCAN+rVV10 at Γ, without spin. A cell counts as relaxed if no force is over 0.15 eV/Å. A learned potential proposes how the ions follow a strain or a field, and directions in which it slides are pinned. That can leave one cell's modulus a fifth too high. The moduli are Voigt's averages, an upper bound. Neighbours are counted within 0.4 Å of the sum of their covalent radii but not across four-membered rings, and their means are over the atoms. The mean bond length averages each kind of bond's median. The formation energy is from the elements' crystals, in the same build and at the same cutoff but on their own k-meshes, with no correction. The electrons' responses are plain r²SCAN's. ε∞ and the Born charges are by perturbation theory, on a shifted 2×2×2 mesh. The spectrum is the DFT code's, of independent electrons on a 2×2×2 mesh, with the empty bands raised by HSE06's shift. Tauc's line is fitted where α is 100,000 to 400,000 per cm. The index is at 1550 nm, from that spectrum alone. The index leaves out the defects' absorption, below the Tauc gap or under 0.25 eV in r²SCAN. From that cut up to the foot of the range of Tauc's fit, or to 0.2 eV above the cut if that is higher, ε₂ is capped by a curve of Tauc's form, (1 − cut/E)², which is scaled to meet the spectrum there, so that ε₂ falls to zero with no step. That shape is a choice. The cut, and the share of ε₂ that the cap keeps, are the whole glass's. A nearly gapless cell's index can be a fifth from the others'. In plain r²SCAN this cell's gap is 0.84 eV at Γ, but 0.73 eV on the spectrum's mesh, so a gap at Γ overstates its band gap.", "check_against_measurements": "None of these values has been checked against measurements.", "atoms_in_the_cell": {"Ge": 5, "Se": 58, "Te": 37}, "density_g_per_cm3": 4.898, "youngs_modulus_gpa": null, "mean_coordination": 2.18, "mean_bond_length_angstrom": 2.533, "formation_energy_ev_per_atom": 0.051, "static_dielectric_constant": 17.876, "refractive_index": 3.301, "tauc_gap_ev": 1.121, "bulk_modulus_gpa": null, "shear_modulus_gpa": null, "electronic_dielectric_constant": 10.713, "hse06_gap_between_levels_at_gamma_ev": 1.203, "failures": [], "structure_relaxed_by_dft": {"cubic_cell_side_angstrom": 14.853, "positions_angstrom": {"Ge": [[11.891, 9.422, 5.947], [8.325, 3.261, 2.937], [7.459, 1.647, 1.257], [2.465, 0.526, 8.818], [2.162, 9.597, 2.995]], "Se": [[8.711, 11.806, 10.522], [4.413, 1.596, 8.02], [1.369, 1.57, 2.401], [14.664, 11.132, 10.401], [9.48, 2.077, 9.206], [11.58, 9.758, 2.049], [4.479, 5.38, 12.635], [2.541, 8.191, 1.091], [5.746, 13.692, 10.916], [13.614, 8.731, 7.408], [6.377, 8.79, 12.125], [12.819, 6.515, 7.184], [7.317, 2.058, 10.129], [12.764, 1.684, 5.446], [11.902, 4.878, 10.332], [2.163, 0.313, 11.197], [6.987, 5.22, 2.791], [14.121, 3.371, 13.347], [0.528, 5.035, 5.867], [2.825, 4.62, 2.577], [11.197, 14.766, 5.327], [3.465, 2.079, 11.963], [2.879, 14.66, 1.653], [3.669, 11.438, 2.918], [13.948, 14.191, 12.514], [6.975, 14.565, 2.686], [7.991, 2.302, 5.082], [13.008, 12.198, 11.714], [7.815, 11.979, 6.591], [4.63, 10.182, 12.831], [7.042, 11.948, 14.102], [1.611, 7.152, 8.211], [9.28, 8.552, 14.32], [7.712, 5.475, 0.579], [6.039, 9.079, 1.555], [2.173, 5.73, 12.513], [9.269, 9.719, 1.582], [6.672, 5.004, 7.577], [11.939, 11.712, 5.334], [3.775, 9.63, 6.212], [13.09, 7.087, 13.728], [8.15, 5.416, 11.6], [4.508, 13.737, 5.203], [10.587, 3.859, 2.521], [14.248, 7.374, 3.029], [5.779, 10.432, 3.44], [2.179, 8.293, 4.981], [4.557, 7.286, 2.022], [1.713, 11.765, 14.236], [0.794, 2.011, 8.111], [10.682, 0.354, 10.349], [2.105, 13.086, 8.168], [10.156, 0.13, 3.237], [9.769, 8.835, 6.92], [5.379, 2.373, 0.499], [7.437, 3.233, 12.18], [6.74, 8.424, 8.277], [11.916, 14.114, 1.872]], "Te": [[14.341, 5.25, 0.201], [3.228, 5.171, 8.69], [5.433, 7.03, 6.477], [6.087, 10.872, 8.063], [12.187, 2.824, 7.638], [14.839, 9.994, 0.044], [4.957, 13.268, 14.809], [8.809, 8.553, 4.537], [13.373, 1.056, 9.391], [10.559, 5.577, 12.415], [0.51, 13.085, 6.218], [12.846, 12.828, 7.47], [5.512, 0.567, 13.046], [9.094, 12.963, 0.383], [5.184, 6.988, 10.737], [11.627, 7.783, 3.812], [4.769, 0.772, 3.34], [10.189, 5.975, 1.036], [8.841, 4.311, 6.462], [14.737, 10.831, 2.716], [11.193, 9.949, 13.215], [1.49, 1.556, 4.881], [8.997, 0.66, 14.187], [2.685, 9.382, 8.606], [1.523, 4.064, 10.623], [10.703, 6.499, 8.621], [0.953, 9.296, 11.763], [14.092, 4.923, 3.76], [2.95, 4.199, 4.918], [9.425, 13.278, 8.622], [10.353, 9.802, 10.645], [3.955, 11.941, 11.098], [14.043, 7.172, 11.357], [5.896, 14.423, 7.19], [11.731, 2.373, 13.669], [13.104, 1.316, 0.997], [0.169, 13.78, 14.83]]}}, "notes_on_the_results": {"why_null": "Values of youngs_modulus_gpa, bulk_modulus_gpa and shear_modulus_gpa that aren't known to be sound are left out."}, "run_times": ["melt and quench on a learned NEP in LAMMPS, and an anneal on PET-MAD-S 1.6, of which only 4 hot melts are used here, 6 runs (100 atoms): 928 to 1,605 s each on 4 vCPUs (AMD EPYC).", "r²SCAN+rVV10 dynamics in the DFT code, for one of a quench's four stages, 16 runs (100 atoms): 182 to 308 s each on one H100.", "r²SCAN+rVV10 relaxation, 4 runs (100 atoms): 319 to 500 s each on 8 vCPUs (Intel Xeon).", "r²SCAN optical spectrum and HSE06 levels in the DFT code, 4 runs (100 atoms): 138 to 375 s each on 16 vCPUs (AMD EPYC, Intel Xeon).", "r²SCAN+rVV10 elastic constants in the DFT code, with the ions' moves proposed by the learned potential PET-MAD-S 1.6, 4 runs (100 atoms): 266 to 748 s each on 16 vCPUs (AMD EPYC, Intel Xeon).", "r²SCAN response to a field in the DFT code, 3 runs (100 atoms): 23 to 26 s each on one H100.", "r²SCAN+rVV10 force constants in the DFT code, along moves proposed by the learned potential PET-MAD-S 1.6, 3 runs (100 atoms): 201 to 493 s each on 16 vCPUs (AMD EPYC, Intel Xeon)."]}